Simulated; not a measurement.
{"formula": "Mn2IrTe6", "space_group": "P-31m", "property": "orbital make-up of the electronic states", "method": {"name": "r²SCAN+rVV10, with Löwdin's projections of the states", "program": "our DFT code", "known_error": "In our tests on 61 crystals, our DFT code and VASP agreed within 0.05 eV on a centre and 1 point on a share nine times in ten, but another choice of orbitals often changes a share by 10 to 60% of itself, and typically moves a centre by 0.1 eV, or by 0.3 for an early metal's d and 0.7 for a metal's p."}, "notes": ["Our DFT code projects the states on free atoms' orbitals, made orthogonal by Löwdin's method, and our own script averages over energy, so counts and shares are approximate.", "A shell's centre is the mean energy of the middle 80% of its filled states, over all its element's atoms, and its marks are the means around their 10% and 90% points. Its count includes its share of the bonds, so a formally empty shell has one too.", "Energies are from the Fermi level, and states are counted down to −12 eV, or −17 for Te 5s and Te 5p. A shell may have gaps between its marks, so its centre is a mean and needn't be a level. Weight in a distant band can pull a mark far out, and the centre too.", "Densities of states are of both spins, and are converged to about 5%, except beside narrow peaks and in dips. Those at the Fermi level are averaged over about 0.1 eV, so beside a steep edge they take in its tail.", "The rest of the states lies in shells that aren't named, such as most elements' outer s, or in no orbital, as between the atoms. Most metals' empty p shells aren't projected on, so their neighbours' counts and shares take in part of that weight.", "These states are calculated without spin–orbit coupling, which would split Ir 5d and Te 5p.", "The remaining notes are on the crystal's structure and ground state.", "r²SCAN+rVV10 can give a metal moments that are too large, or that the real one lacks, and can choose the wrong order."], "structure": {"cell": {"a": 6.862, "c": 5.694}, "sites": [["Mn", "2c", "1/3", "2/3", 0], ["Ir", "1a", 0, 0, 0], ["Te", "6k", 0.3282, 0, 0.2504]], "relaxed_in": "r²SCAN+rVV10", "starting_structure": "a calculated one from the Alexandria database"}, "values": {"filled_shells": {"Mn 3d": {"electrons_per_atom": 5.5, "centre_eV": -3.49, "lower_mark_eV": -4.7, "upper_mark_eV": -1.8}, "Ir 5d": {"electrons_per_atom": 8.1, "centre_eV": -2.88, "lower_mark_eV": -5.2, "upper_mark_eV": -1.0}, "Te 5s": {"electrons_per_atom": 1.9, "centre_eV": -11.51, "lower_mark_eV": -12.6, "upper_mark_eV": -7.9}, "Te 5p": {"electrons_per_atom": 4.3, "centre_eV": -3.17, "lower_mark_eV": -5.4, "upper_mark_eV": -0.8}}, "states_at_the_fermi_level_per_eV_per_atom": 0.27, "mean_states_per_eV_per_atom_in_ranges_from_the_fermi_level": {"−1.5 to 0 eV": 0.59, "−0.3 to 0 eV": 0.34, "0 to 0.3 eV": 0.22, "0 to 1.5 eV": 0.6}, "shares_at_the_fermi_level_percent": {"Te 5p": 79, "Mn 3d": 9, "Ir 5d": 7, "Te 5s": 1, "the rest": 4}, "states_at_the_fermi_level_per_eV_per_atom_of_its_element": {"Mn 3d": 0.11, "Ir 5d": 0.17, "Te 5s": 0.005, "Te 5p": 0.32}}, "ground_state": {"method": "r²SCAN+rVV10", "program": "our DFT code", "energy_above_hull_meV_per_atom": 34, "magnetic_order": "antiferromagnetic"}, "notes_on_the_results": {"notes": ["Within 1.5 eV of the Fermi level the density of states, per eV and atom and averaged over about 0.1 eV, is highest (1.06) at +0.70 eV. Within 1.5 eV of the Fermi level it is lowest (0.16) at +0.30 eV."]}, "run_times": {"this_property": ["Our DFT code, r²SCAN+rVV10 single point with density of states (18 atoms, 108 k-points, 726-point k-mesh for the density of states, spin-polarised): 59 s on 16 vCPUs (AMD EPYC)."]}}